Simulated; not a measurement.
{"formula": "Sr2ZrGeS5", "space_group": "Cmc2_1", "property": "refractive index and optical absorption", "method": {"name": "r²SCAN by independent particles, moved to HSE06's gap, without excitons, local fields, phonons or spin–orbit coupling", "program": "dft", "known_error": "In our tests on 54 crystals with direct gaps over 1.2 eV, it missed the refractive index measured below the gap by 3% on average, while Abbe numbers were about a quarter too high, and absorption near the edge was often only half the measured."}, "notes": ["Coordinates of k are in the reciprocal axes of the conventional cell."], "caution": "Some of these results are doubtful; see the notes after them.", "values": {"refractive_index_at_long_wavelengths": 2.75, "electronic_permittivity": 7.59, "refractive_index_at_589_nm": 3.28, "refractive_index_at_589_nm_by_polarisation": {"along a": 3.15, "along b": 3.68, "along c": 3.06}, "birefringence_at_long_wavelengths": 0.235, "birefringence_at_589_nm": 0.626, "abbe_number": null, "onset_of_direct_absorption_at_1_per_μm_eV": 1.26, "onset_above_band_gap_eV": 0.47, "onset_of_direct_absorption_at_10_per_μm_eV": 2.02, "direct_absorption_at_589_nm_per_μm": 14, "efficiency_of_an_ideal_solar_cell_0.5_μm_thick_by_direct_absorption_percent": 16.7}, "structure": {"cell": {"a": 3.97, "b": 16.966, "c": 13.162}, "sites": [["Sr", "4a", 0, 0.0884, 0], ["Sr", "4a", 0, 0.1331, 0.3453], ["Zr", "4a", 0, 0.221, 0.6163], ["Ge", "4a", 0, 0.446, 0.2066], ["S", "4a", 0, 0.0771, 0.5853], ["S", "4a", 0, 0.2637, 0.9824], ["S", "4a", 0, 0.3057, 0.2443], ["S", "4a", 0, 0.3667, 0.6632], ["S", "4a", 0, 0.4993, 0.8832]], "relaxed_in": "r²SCAN", "starting_structure": "a calculated one from the Alexandria database"}, "ground_state": {"method": "r²SCAN", "program": "dft", "energy_above_hull_meV_per_atom": 121, "magnetic_order": "none"}, "notes_on_the_results": {"notes": ["Every transition is moved up by 0.38 eV, which makes the least direct gap 1.12 eV, as in HSE06. The band gap in HSE06 is 0.79 eV, and without phonons nothing is absorbed between the two.", "The transition across r²SCAN's least direct gap, at the zone-boundary point k = (0, 1, 0), is forbidden or nearly so: its Kane energy 2|p|²/m is under 0.01 eV. The first transition at that point whose mean Kane energy is 1 eV or more lies 1.52 eV higher.", "Some polarisation reaches 1 per μm at 1.23 eV, and at 1.44 eV all of them do, a spread of 0.21 eV. By axis, it is first reached at 1.23 eV along a, 1.39 eV along b and 1.44 eV along c.", "Up to 8 eV, the mean ε₂, smoothed by 0.1 eV, has peaks of 7.3 at 2.6 eV, 5.8 at 4.0 eV, 8.6 at 5.5 eV and 7.4 at 6.5 eV.", "Light of 589 nm lies above the direct gap, so the index there is the real part of a complex one, which we haven't tested and which can change fast with the wavelength. The mean index rises by 0.1014 from 656 to 486 nm, for an Abbe number of 22.4, which doesn't count, since the crystal absorbs at or near those wavelengths.", "Sunlight (AM1.5G) offers 54.9 mA/cm² above the band gap of 0.79 eV, of which a film 500 nm thick on a mirror, with no reflection at its front, absorbs 36.3 by direct transitions. With only the radiative loss of a perfect absorber with that gap, a film's efficiency would be 16.7%. With so indirect a gap a real film also absorbs with a phonon's help, as silicon does, and could be far more efficient.", "The onsets share the error of HSE06's gap. In our tests on 27 semiconductors to which it gave under 1 eV, HSE06 missed the measured gap by 0.2 eV on average.", "The remaining notes are on the crystal's structure and ground state.", "In r²SCAN, a gap as narrow as this crystal's is often half the real one, or less."]}, "run_times": {"this_property": ["HSE06 single point with band energies (18 atoms, 40 k-points, bands at 7 k-points): 41 s on 32 vCPUs (AMD EPYC).", "r²SCAN single point with independent-particle optics (18 atoms, 96 k-points, 187 bands, k·p interpolation between the k-points): 3.0 min on 4 vCPUs (AMD EPYC).", "r²SCAN single point with independent-particle optics (18 atoms, 96 k-points, 1 k-point for the optics, 57 empty bands): 79 s on 4 vCPUs (AMD EPYC).", "Together these used 39 vCPU-minutes."]}}